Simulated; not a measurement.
{"formula": "Mn5Ga6", "space_group": "C2/m", "property": "shifts of the vibrations at Γ with pressure", "method": {"name": "harmonic modes at Γ, from force constants by displacements in r²SCAN, in cells with 2% less and more volume, with the shape and atoms relaxed, in the same magnetic order", "program": "The DFT code, with our own scripts for the modes and their slopes", "known_error": "In our only test on a metal, Sb, the slope was nearly twice the measured one, while in 14 insulators without moments, half of 62 measured slopes, all under 10 cm⁻¹ per GPa, were met within 0.4."}, "notes": ["A Grüneisen parameter is −d ln ν/d ln V, and a slope is that times the frequency over the bulk modulus, both at zero pressure and 0 K.", "In our tests, two codes' Grüneisen parameters differed by up to 0.15 for lines above 170 cm⁻¹, and mostly by up to 0.4 for those from 90 to 150, and none under 90 was compared. For a line near 90 cm⁻¹ that pressure softens fast, they were −5.9 and −4.4.", "In our tests on 20 non-magnetic metals in r²SCAN, 1.5 times the k-points along each axis changed the highest line's Grüneisen parameter by 3% or less in 18, and by 10 and 14% in the other two.", "The cell's angles change too, so the axes' changes needn't add up to the volume's.", "The k-points can move a metal's low modes far: in our tests a denser mesh raised one by half in one metal, and made a large imaginary one real in another.", "The remaining notes are on the crystal's structure and ground state.", "r²SCAN can give a metal moments that are too large, or that the real one lacks, and can choose the wrong order.", "r²SCAN's large moments on Mn made several metals' volumes over 5% too large in our tests."], "caution": "Some of these results are doubtful; see the notes after them.", "values": {"highest_mode_slope_cm-1_per_GPa": 5.5, "highest_mode_gruneisen_parameter": 1.82, "least_gruneisen_parameter_of_modes_from_50_cm-1": 0.7, "modes": [{"frequency_cm-1": 86, "symmetry": "Ag", "allowed_in": "Raman", "gruneisen_parameter": 0.7, "slope_cm-1_per_GPa": 0.7, "kinetic_energy_and_motion": "Ga 53%, Mn 47%"}, {"frequency_cm-1": 87, "symmetry": "Bu", "allowed_in": "infrared", "gruneisen_parameter": 1.2, "slope_cm-1_per_GPa": 1.2, "kinetic_energy_and_motion": "Ga 68%, Mn 32%"}, {"frequency_cm-1": 108, "symmetry": "Au", "allowed_in": "infrared", "gruneisen_parameter": 1.1, "slope_cm-1_per_GPa": 1.5, "kinetic_energy_and_motion": "Ga 81%, Mn 19%"}, {"frequency_cm-1": 110, "symmetry": "Bg", "allowed_in": "Raman", "gruneisen_parameter": 1.3, "slope_cm-1_per_GPa": 1.8, "kinetic_energy_and_motion": "Ga 89%"}, {"frequency_cm-1": 116, "symmetry": "Bg", "allowed_in": "Raman", "gruneisen_parameter": 1.6, "slope_cm-1_per_GPa": 2.3, "kinetic_energy_and_motion": "Ga 95%"}, {"frequency_cm-1": 120, "symmetry": "Ag", "allowed_in": "Raman", "gruneisen_parameter": 1.5, "slope_cm-1_per_GPa": 2.2, "kinetic_energy_and_motion": "Ga 73%, Mn 27%"}, {"frequency_cm-1": 134, "symmetry": "Au", "allowed_in": "infrared", "gruneisen_parameter": 1.5, "slope_cm-1_per_GPa": 2.4, "kinetic_energy_and_motion": "Ga 96%"}, {"frequency_cm-1": 136, "symmetry": "Bu", "allowed_in": "infrared", "gruneisen_parameter": 2.3, "slope_cm-1_per_GPa": 3.8, "kinetic_energy_and_motion": "Ga 63%, Mn 37%"}, {"frequency_cm-1": 142, "symmetry": "Bg", "allowed_in": "Raman", "gruneisen_parameter": 1.2, "slope_cm-1_per_GPa": 2.1, "kinetic_energy_and_motion": "Ga 66%, Mn 34%"}, {"frequency_cm-1": 146, "symmetry": "Ag", "allowed_in": "Raman", "gruneisen_parameter": 1.7, "slope_cm-1_per_GPa": 3.0, "kinetic_energy_and_motion": "Ga 52%, Mn 48%"}, {"frequency_cm-1": 147, "symmetry": "Bu", "allowed_in": "infrared", "gruneisen_parameter": 1.7, "slope_cm-1_per_GPa": 3.0, "kinetic_energy_and_motion": "Mn 51%, Ga 49%"}, {"frequency_cm-1": 153, "symmetry": "Au", "allowed_in": "infrared", "gruneisen_parameter": 2.2, "slope_cm-1_per_GPa": 4.2, "kinetic_energy_and_motion": "Ga 50%, Mn 50%"}, {"frequency_cm-1": 158, "symmetry": "Bg", "allowed_in": "Raman", "gruneisen_parameter": 1.9, "slope_cm-1_per_GPa": 3.6, "kinetic_energy_and_motion": "Ga 53%, Mn 47%"}, {"frequency_cm-1": 166, "symmetry": "Ag", "allowed_in": "Raman", "gruneisen_parameter": 2.3, "slope_cm-1_per_GPa": 4.6, "kinetic_energy_and_motion": "Mn 89%"}, {"frequency_cm-1": 170, "symmetry": "Bu", "allowed_in": "infrared", "gruneisen_parameter": 2.13, "slope_cm-1_per_GPa": 4.4, "kinetic_energy_and_motion": "Mn 85%, Ga 15%"}, {"frequency_cm-1": 170, "symmetry": "Bg", "allowed_in": "Raman", "gruneisen_parameter": 1.42, "slope_cm-1_per_GPa": 3.0, "kinetic_energy_and_motion": "Ga 85%"}, {"frequency_cm-1": 173, "symmetry": "Au", "allowed_in": "infrared", "gruneisen_parameter": 1.77, "slope_cm-1_per_GPa": 3.8, "kinetic_energy_and_motion": "Ga 65%, Mn 35%"}, {"frequency_cm-1": 186, "symmetry": "Ag", "allowed_in": "Raman", "gruneisen_parameter": 1.87, "slope_cm-1_per_GPa": 4.3, "kinetic_energy_and_motion": "Ga 90%"}, {"frequency_cm-1": 187, "symmetry": "Bg", "allowed_in": "Raman", "gruneisen_parameter": 1.68, "slope_cm-1_per_GPa": 3.9, "kinetic_energy_and_motion": "Ga 94%"}, {"frequency_cm-1": 194, "symmetry": "Bu", "allowed_in": "infrared", "gruneisen_parameter": 1.85, "slope_cm-1_per_GPa": 4.4, "kinetic_energy_and_motion": "Mn 56%, Ga 44%"}, {"frequency_cm-1": 197, "symmetry": "Au", "allowed_in": "infrared", "gruneisen_parameter": 2.0, "slope_cm-1_per_GPa": 4.8, "kinetic_energy_and_motion": "Mn 59%, Ga 41%"}, {"frequency_cm-1": 204, "symmetry": "Bu", "allowed_in": "infrared", "gruneisen_parameter": 1.82, "slope_cm-1_per_GPa": 4.6, "kinetic_energy_and_motion": "Mn 74%, Ga 26%"}, {"frequency_cm-1": 213, "symmetry": "Ag", "allowed_in": "Raman", "gruneisen_parameter": 1.76, "slope_cm-1_per_GPa": 4.6, "kinetic_energy_and_motion": "Mn 64%, Ga 36%"}, {"frequency_cm-1": 227, "symmetry": "Ag", "allowed_in": "Raman", "gruneisen_parameter": 1.81, "slope_cm-1_per_GPa": 5.0, "kinetic_energy_and_motion": "Mn 59%, Ga 41%"}, {"frequency_cm-1": 227, "symmetry": "Bu", "allowed_in": "infrared", "gruneisen_parameter": 1.41, "slope_cm-1_per_GPa": 3.9, "kinetic_energy_and_motion": "Mn 73%, Ga 27%"}, {"frequency_cm-1": 229, "symmetry": "Au", "allowed_in": "infrared", "gruneisen_parameter": 1.58, "slope_cm-1_per_GPa": 4.4, "kinetic_energy_and_motion": "Mn 94%"}, {"frequency_cm-1": 234, "symmetry": "Bu", "allowed_in": "infrared", "gruneisen_parameter": 2.06, "slope_cm-1_per_GPa": 5.9, "kinetic_energy_and_motion": "Mn 57%, Ga 43%"}, {"frequency_cm-1": 247, "symmetry": "Bg", "allowed_in": "Raman", "gruneisen_parameter": 1.53, "slope_cm-1_per_GPa": 4.6, "kinetic_energy_and_motion": "Mn 82%, Ga 18%"}, {"frequency_cm-1": 248, "symmetry": "Bu", "allowed_in": "infrared", "gruneisen_parameter": 1.78, "slope_cm-1_per_GPa": 5.4, "kinetic_energy_and_motion": "Mn 56%, Ga 44%"}, {"frequency_cm-1": 248, "symmetry": "Ag", "allowed_in": "Raman", "gruneisen_parameter": 1.82, "slope_cm-1_per_GPa": 5.5, "kinetic_energy_and_motion": "Mn 57%, Ga 43%"}], "bulk_modulus_GPa": 81, "percent_change_of_axes_for_1_percent_of_volume": {"a": 0.32, "b": 0.28, "c": 0.38}}, "structure": {"cell": {"a": 13.212, "b": 5.565, "c": 4.523, "beta": 95.93}, "sites": [["Mn", "2a", 0, 0, 0], ["Mn", "4i", 0.1647, 0, 0.6654], ["Mn", "4i", 0.334, 0, 0.3278], ["Ga", "4h", 0, 0.2606, 0.5], ["Ga", "8j", 0.1645, 0.2548, 0.1649]], "relaxed_in": "r²SCAN", "starting_structure": "a calculated one from the Alexandria database"}, "ground_state": {"method": "r²SCAN", "program": "dft", "energy_above_hull_meV_per_atom": 40, "magnetic_order": "antiferromagnetic"}, "notes_on_the_results": {"notes": ["If it's really a metal, free electrons largely hide the infrared lines.", "A separate calculation of its harmonic spectrum, by frozen waves, found no imaginary mode at its own wavevectors.", "The remaining notes are on the crystal's structure and ground state.", "The crystal's relaxation began in space group Immm with 11 atoms in the primitive cell, and didn't keep that symmetry.", "Against the structure on which the magnetic orders were first compared, the lowest one's relaxation strains the crystal by up to 13.3%."]}, "run_times": {"this_property": ["r²SCAN relaxation in a fixed cell, 9 runs (22 atoms, 288 k-points, spin-polarised): from 48 s (2 steps) to 96 s (4 steps) on 16 vCPUs (AMD EPYC), summing to 11 min.", "r²SCAN finite-difference Γ-point phonons with their ground state, 3 runs (22 atoms, 288 k-points, spin-polarised): 2.9 to 3.6 h each on 16 vCPUs (Intel Xeon), summing to 9.8 h.", "Together these used 160 vCPU-hours."]}}